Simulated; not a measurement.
{"formula": "V3O2(BO3)", "space_group": "P2_12_12", "property": "refractive index and optical absorption", "method": {"name": "r²SCAN+U by independent particles, moved to HSE06's gap, without excitons, local fields, phonons or spin–orbit coupling", "program": "dft", "known_error": "We have no test on magnets, and in our tests on 54 other crystals with direct gaps over 1.2 eV, it missed the refractive index measured below the gap by 3% on average."}, "notes": ["HSE06 can hold up moments and open a false gap in a compound that is really a metal, as many with one d electron or a mixed valence are.", "The onsets share the error of HSE06's gap. In our tests on seven magnetic oxides of Ti or V, HSE06's gap was 0.9 to 2.2 eV wider than the measured one.", "The remaining notes are on the crystal's structure and ground state.", "In our tests on oxides, the gap in r²SCAN with a U missed measured ones by 0.5 eV on average, and was about as often too wide as too narrow.", "r²SCAN+U can choose the wrong magnetic order, or give one to a crystal that really has none."], "caution": "Some of these results are doubtful; see the notes after them.", "structure": {"cell": {"a": 9.474, "b": 12.498, "c": 3.005}, "sites": [["V", "2a", 0, 0, 0.0171], ["V", "2b", 0, 0.5, 0.46], ["V", "4c", 0.0012, 0.7806, 0.4871], ["V", "4c", 0.2432, 0.6119, 0.986], ["B", "4c", 0.2259, 0.3601, 0.9882], ["O", "4c", 0.114, 0.641, 0.4892], ["O", "4c", 0.115, 0.0755, 0.5171], ["O", "4c", 0.1286, 0.8598, 0.991], ["O", "4c", 0.1534, 0.4557, 0.965], ["O", "4c", 0.1536, 0.2642, 0.9901]], "relaxed_in": "r²SCAN+U (U = 1 eV on V)", "starting_structure": "a calculated one from the Materials Project"}, "values": {"refractive_index_at_long_wavelengths": 2.53, "electronic_permittivity": 6.39, "refractive_index_at_589_nm": 1.89, "refractive_index_at_589_nm_by_polarisation": {"along a": 1.8, "along b": 1.95, "along c": 1.93}, "birefringence_at_long_wavelengths": 0.611, "birefringence_at_589_nm": 0.151, "abbe_number": null, "onset_of_direct_absorption_at_1_per_μm_eV": 1.27, "onset_above_band_gap_eV": 0.03, "onset_of_direct_absorption_at_10_per_μm_eV": 1.31, "direct_absorption_at_589_nm_per_μm": 7.0, "efficiency_of_an_ideal_solar_cell_0.5_μm_thick_by_direct_absorption_percent": 31.6}, "ground_state": {"method": "r²SCAN+U", "program": "dft", "energy_above_hull_meV_per_atom": 0, "magnetic_order": "antiferromagnetic"}, "notes_on_the_results": {"notes": ["Every transition is moved up by 0.94 eV, which makes the least direct gap 1.27 eV, as in HSE06. The band gap in HSE06 is 1.24 eV, and without phonons nothing is absorbed between the two.", "The transition across r²SCAN+U's least direct gap is weak: its Kane energy 2|p|²/m is 0.08 eV, as a mean over polarisations (0.20 along a, 0.03 along b and 0.02 along c). That is summed over the 4 transitions within about 0.03 eV of the lowest. No transition at that point up to 3.0 eV higher has a mean Kane energy of 1 eV. But absorption is strong just above that gap, so the transition across the least direct gap doesn't describe the edge.", "The polarisations' onsets lie close together: their spread, from where one reaches 1 per μm to where all do, is 0.01 eV.", "Up to 8 eV, the mean ε₂, smoothed by 0.1 eV, has peaks of 9.2 at 1.5 eV, 2.6 at 2.4 eV, 2.1 at 4.4 eV and 2.6 at 5.7 eV.", "Light of 589 nm lies above the direct gap, so the index there is the real part of a complex one, which we haven't tested and which can change fast with the wavelength. The mean index doesn't rise from 656 nm to 486, where it is 2.10 and 1.41, so it has no Abbe number.", "Sunlight (AM1.5G) offers 38.2 mA/cm² above the band gap of 1.24 eV, of which a film 500 nm thick on a mirror, with no reflection at its front, absorbs 36.5. With only the radiative loss of a perfect absorber with that gap, a film's efficiency would be 31.6%. That is as uncertain as the absorption near the edge.", "The shift exceeds the gap that it corrects, so the strength of the absorption near the edge is uncertain. Where that absorption is strong, the index is uncertain too, even at long wavelengths. In a magnet one shift for all transitions is crude, and those within an ion's own shell, which colour many such crystals, are missing.", "The remaining notes are on the crystal's structure and ground state.", "The crystal's relaxation began in space group Pbam with 36 atoms in the primitive cell, and didn't keep that symmetry."]}, "run_times": {"this_property": ["HSE06 single point with band energies (72 atoms, 8 k-points, bands at 5 k-points, spin-polarised): 2.5 min on 32 vCPUs (AMD EPYC).", "r²SCAN+U single point with independent-particle optics (72 atoms, 48 k-points, 12-point k-mesh for the optics, 581 bands, k·p interpolation between the k-points, spin-polarised): 6.0 min on 16 vCPUs (AMD EPYC).", "r²SCAN+U single point with independent-particle optics (72 atoms, 48 k-points, 1 k-point for the optics, 199 empty bands, spin-polarised): 11 min on 16 vCPUs (AMD EPYC).", "Together these used 5.9 vCPU-hours."]}}